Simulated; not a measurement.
{"formula": "C8H8CoN4O2S2", "space_group": "P2_1/c", "property": "effective masses", "method": {"name": "r²SCAN+rVV10 without spin–orbit coupling or phonons, as the bare bands' conductivity masses, averaged over each edge's carriers at 300 K", "program": "The DFT code and BoltzTraP2 26.3.1"}, "notes": ["A carrier's mass is the harmonic mean over directions.", "The distance to the next band is the least at one k-point, among the states within 0.1 eV of the edge.", "The moments are held in their order, which a real crystal may have lost at 300 K. Another order, even of nearly the same energy, can halve or double a heavy mass.", "Values are capped at 50 mₑ. A heavier mass is only rough, and the interpolation's noise can make it far too light.", "The remaining notes are on the crystal's structure and ground state.", "Without a U, the gap in r²SCAN+rVV10 of a compound with moments on an open d shell can be several times too narrow.", "r²SCAN+rVV10 can choose the wrong magnetic order, or give one to a crystal that really has none."], "caution": "Some of these results are doubtful; see the notes after them.", "structure": {"cell": {"a": 5.693, "b": 14.158, "c": 6.802, "beta": 96.58}, "sites": [["Co", "2a", 0, 0, 0], ["C", "4e", 0.2151, 0.1662, 0.4506], ["C", "4e", 0.366, 0.0813, 0.4741], ["C", "4e", 0.4094, 0.5821, 0.9277], ["C", "4e", 0.4809, 0.1091, 0.0147], ["O", "4e", 0.0665, 0.5066, 0.804], ["N", "4e", 0.2781, 0.5026, 0.8996], ["N", "4e", 0.2875, 0.0792, 0.9905], ["H", "4e", 0.05, 0.1527, 0.5128], ["H", "4e", 0.1694, 0.1834, 0.2946], ["H", "4e", 0.3068, 0.2257, 0.5257], ["H", "4e", 0.3288, 0.646, 0.865], ["S", "4e", 0.2509, 0.6507, 0.4529]], "relaxed_in": "r²SCAN+rVV10", "starting_structure": "a measured one from the Crystallography Open Database"}, "values": {"electron_mass_mₑ": 6.4, "electron_masses_by_direction_mₑ": {"normal to the bc plane": 2.4, "along c": 19, "along b": "over 50"}, "electron_mass_within_layers_mₑ": 4.2, "electron_density_of_states_mass_mₑ": 7.3, "effective_density_of_conduction_states_at_300_K_per_cm3": 4.9e+20, "distance_to_the_next_conduction_band_of_its_spin_eV": 0.0, "hole_mass_mₑ": 3.7, "hole_masses_by_direction_mₑ": {"along a": 1.3, "along b": 19, "normal to the ab plane": "over 50"}, "hole_mass_within_layers_mₑ": 2.6, "hole_density_of_states_mass_mₑ": 5.1, "effective_density_of_valence_states_at_300_K_per_cm3": 2.9e+20, "distance_to_the_next_valence_band_of_its_spin_eV": 0.0}, "ground_state": {"method": "r²SCAN+rVV10", "program": "dft", "energy_above_hull_meV_per_atom": 371, "magnetic_order": "antiferromagnetic"}, "notes_on_the_results": {"notes": ["Electrons: 2.39 mₑ normal to the bc plane, 19.4 along c and 670 along b, with a harmonic mean of 6.36. Within the layers the mass runs from 2.39 mₑ normal to the bc plane to 19.4 along c, with a harmonic mean of 4.25. Their density-of-states mass, with all bands and valleys, is 7.27 mₑ. At the edge's own wavevector, the next band of its spin lies 0.01 eV higher. Among the states within 0.1 eV of the edge, that vertical distance falls to zero.", "Holes: 1.30 mₑ along a, 19.4 along b and 4200 normal to the ab plane, with a harmonic mean of 3.65. Within the layers the mass runs from 1.30 mₑ along a to 4300 normal to the ab plane, with a harmonic mean of 2.60, or 2.53 with the heavier counted as 50. Their density-of-states mass, with all bands and valleys, is 5.11 mₑ. At the edge's own wavevector, the next band of its spin lies 0.04 eV lower. Among the states within 0.1 eV of the edge, that vertical distance falls to zero.", "The gap of these bands, 1.41 eV, is well under HSE06's, 2.76, but HSE06 can overstate the gaps of such compounds, so either may be the nearer.", "The magnetic cell is twice as large as the crystal's primitive cell. That folds the bands, so the next band can be the same one, brought from another wavevector."], "on_the_method": {"known_error": "We have no test on magnets or on bands as narrow as its electrons' and holes', whose masses depend strongly on the functional, and whose real carriers often hop as small polarons."}}, "run_times": {"this_property": ["r²SCAN+rVV10 single point with band energies, 6 runs (100 atoms, 48 k-points, spin-polarised): from 2.4 min (bands at 20 k-points) to 15 min (bands at 320 k-points) on 16 vCPUs (AMD EPYC), summing to 48 min.", "BoltzTraP2, band interpolation and Boltzmann transport (100 atoms, 24 bands, 283 irreducible k-points): 4 s on 4 vCPUs (AMD EPYC).", "Together these used 13 vCPU-hours."]}}